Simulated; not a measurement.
{"formula": "SrSnF6", "space_group": "Fm-3m", "property": "surface energy and band edges", "of": {"face": "(1 1 1)", "termination": "half a plane of Sr, with 3 F at 1.39 Å beneath it as cut"}, "method": {"name": "r²SCAN on a slab", "program": "dft"}, "notes": ["The cut leaves half of one plane on each side, and a face that ends in a whole plane can have very different values.", "The cut breaks 9.0 Sr–F (2.41 Å) bonds per nm², for the two new faces together.", "The slab is bare and stoichiometric. A learned potential (PET-OMat) chose its cut and starting positions, from which r²SCAN relaxed it, with its middle held.", "The values leave out spin–orbit coupling.", "The remaining notes are on the crystal's structure and ground state.", "The gap of a halide in r²SCAN is typically 25 to 35% too narrow, by our tests."], "caution": "Some of these results are doubtful; see the notes after them.", "values": {"surface_energy_J_per_m2": null, "ionisation_energy_eV": null, "electron_affinity_eV": null}, "structure": {"cell": {"a": 8.756}, "sites": [["Sr", "4a", 0, 0, 0], ["Sn", "4b", 0.5, 0.5, 0.5], ["F", "24e", 0.275, 0, 0]], "relaxed_in": "r²SCAN", "starting_structure": "a calculated one, made by putting other elements into a structure from the Materials Project or the Crystallography Open Database and relaxing it with the learned potential PET-OMat", "slab": {"atoms": 48, "thickness_A": 15.2, "surface_cell": {"a": 6.19, "b": 10.72, "gamma": 90.0}}}, "ground_state": {"method": "r²SCAN", "program": "dft", "energy_above_hull_meV_per_atom": 16, "magnetic_order": "none"}, "notes_on_the_results": {"notes": ["More than 3.5 Å below the face, neighbouring atoms move 1.0 Å against each other as the slab relaxes, so it may no longer be a piece of this crystal. So its figures are unreliable, and none is given as a value.", "The remaining notes are on the crystal's structure and ground state.", "The crystal lies 16 meV per atom above another structure of this formula, one from our own calculations in space group P4_2/m."], "on_the_method": {"known_error": "None applies, since it gives no value."}}, "run_times": {"this_property": ["The learned potential PET-OMat, first guess at the structure, which DFT may not use (8 atoms): 12 s on 4 vCPUs (AMD EPYC).", "The learned potential PET-OMat, screening and relaxations of candidate slabs, 3 runs (at most 128 atoms): from 2.0 min (1 face) to 6.7 min (7 faces) on 16 vCPUs (AMD EPYC), summing to 11 min.", "r²SCAN relaxation in a fixed cell, 5 runs (cell with vacuum): from 8 s (24 atoms, 9 k-points, 3 steps) to 28 s (48 atoms, 6 k-points, 7 steps) on 16 vCPUs (AMD EPYC), summing to 92 s.", "r²SCAN single point, 8 runs: from 10 s (8 atoms, 96 k-points) to 44 s (40 atoms, 16 k-points, cell with vacuum) on 4 vCPUs (AMD EPYC), summing to 3.1 min.", "r²SCAN single point, 2 runs (48 atoms, cell with vacuum): 19 s (8 k-points) and 25 s (12 k-points) on 16 vCPUs (AMD EPYC).", "r²SCAN single point with band energies, 2 runs (cell with vacuum): 22 s (40 atoms, 16 k-points, bands at 10 k-points) and 42 s (48 atoms, 12 k-points, bands at 16 k-points) on 16 vCPUs (AMD EPYC).", "r²SCAN single point with band energies, 2 runs (8 atoms, bands at 1 k-point): 5 s (3×3×3 k-mesh) and 5 s (4×4×4 k-mesh) on 4 vCPUs (AMD EPYC).", "HSE06 single point (8 atoms, 3×3×3 k-mesh): 6 s on 16 vCPUs (AMD EPYC).", "HSE06 single point, 2 runs (4 k-points, cell with vacuum): 15 s (24 atoms) and 45 s (32 atoms) on 16 vCPUs (AMD EPYC).", "Together these used 4.3 vCPU-hours.", "These runs were for 3 cuts of its faces together."]}}